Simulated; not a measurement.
{"formula": "BaSi4O9", "space_group": "P-6c2", "property": "point defect", "of": {"defect": "interstitial Si"}, "method": {"name": "HSE06 supercell at one k-point, with the atoms relaxed from where r²SCAN left them after a search in PBEsol, and corrected for its size, with r²SCAN's changes of energy in a larger supercell of 224 atoms", "program": "VASP 6.6.1, with our DFT code for the band gap and the permittivities, and pydefect 0.10.1 for the correction", "known_error": "This sort of defect wasn't checked systematically, but donors' levels deeper than 0.1 eV were 0.3 eV from measured ones on average, and anion vacancies' 0.5 eV; those tests had no larger supercell and no relaxation in the hybrid."}, "notes": ["Charges from +4 to −4 were calculated, in a supercell of 84 atoms whose images lie 11.3 Å apart. There, at one mean-value k-point, away from Γ, VASP relaxed 39 defect structures with PBEsol, and then, with r²SCAN, the best at each charge that the defect held. A relaxation stops, often at its first step in the second functional, once it is predicted to gain under 4 meV more in the first or 8 meV in the second, and that gain is counted. One that runs out of steps may have up to 50 meV left. The size correction (after Kumagai and Oba) uses a static permittivity of 7.6 to 8.3 by axis.", "Each charge's spin was chosen in PBEsol, at a k-point that splits degenerate levels, so a higher one may be the true one. Only its likeliest places were calculated, so a lower one may have been missed. Only the nearest neighbours are listed, so longer bonds may be left out.", "The remaining notes are on the crystal's structure and ground state.", "The gap in r²SCAN is typically 20 to 30% too narrow, by our tests."], "caution": "Some of these results are doubtful; see the notes after them.", "structure": {"cell": {"a": 6.511, "c": 9.376}, "sites": [["Ba", "2a", 0, 0, 0], ["Si", "2c", "1/3", "2/3", 0], ["Si", "6k", 0.4544, 0.0328, 0.25], ["O", "6k", 0.4024, 0.2567, 0.25], ["O", "12l", 0.1102, 0.4395, 0.107]], "relaxed_in": "r²SCAN", "starting_structure": "a calculated one from the Materials Project"}, "values": {"host_band_gap_eV": 6.19, "stable_charges": [4, 2, 1, 0, -2], "further_charges_may_be_stable": true, "transition_levels": [{"charges": "+4/+2", "above_valence_band_eV": 1.72, "below_conduction_band_eV": 4.46}, {"charges": "+2/+1", "above_valence_band_eV": 3.14, "below_conduction_band_eV": 3.05}, {"charges": "+1/0", "above_valence_band_eV": 4.56, "below_conduction_band_eV": 1.63}, {"charges": "0/-2", "above_valence_band_eV": 5.04, "below_conduction_band_eV": 1.15}], "capture_of_a_carrier": {"charge_before": 1, "captures": "hole", "zero_phonon_line_eV": 3.14, "relaxation_energy_eV": 1.22, "mean_phonon_energy_meV": null, "huang_rhys_factor": null, "classical_barrier_to_nonradiative_capture_eV": null, "emission_peak_if_radiative_eV": 1.92, "emission_width_at_300_K_eV": 0.82}}, "ground_state": {"method": "r²SCAN", "program": "our DFT code", "energy_above_hull_meV_per_atom": 9, "magnetic_order": "none"}, "notes_on_the_results": {"notes": ["VASP then relaxed the perfect cell and nine of the defect's structures in HSE06, on the same lattice. The perfect cell's atoms moved by up to 0.01 Å, which gained 0.01 eV, and the defect's structures were given the same moves beforehand. The valence-band top is the perfect cell's highest level, moved by r²SCAN's step from its k-point to the true top, and the gap of 6.2 eV is HSE06's by our DFT code.", "With r²SCAN, VASP also relaxed the states that are stable or nearly so in a larger supercell, of 224 atoms whose images lie 14.7 Å apart, and corrected them likewise. That changed their energies by −0.25 eV at +4, −0.08 eV at +3, +0.01 eV at +2, −0.12 eV at +1, −0.06 eV at 0, −0.08 eV at −1, −0.23 eV at −2 and −0.21 eV at −3. HSE06 wasn't run in that cell, and its energies at those charges are given the same changes. A still larger cell might move a level by up to as much again, either way.", "As the Fermi level rises through the gap, the defect's charge goes from +4 to +2, then +1, then 0, then −2. (+4/+2) lies 1.72 eV above the valence-band top and 4.46 eV below the conduction-band bottom. It takes more than one electron at once (negative U), and there the charge +3 lies 0.37 eV higher. (+2/+1) lies 3.14 eV above the valence-band top and 3.05 eV below the conduction-band bottom. (+1/0) lies 4.56 eV above the valence-band top and 1.63 eV below the conduction-band bottom. (0/−2) lies 5.04 eV above the valence-band top and 1.15 eV below the conduction-band bottom. It takes more than one electron at once, but there the charge −1 lies 0.02 eV higher, so near that a negative U isn't shown.", "Counting from the valence-band top, the study from r²SCAN's energies, in the same gap, has (+4/+2) at 1.73 eV; (+2/+1) at 2.95 eV; (+1/0) at 4.57 eV; (0/−1) at 4.99 eV; (−1/−2) at 5.10 eV.", "At a charge of +2, it has 3 O at 1.62 to 1.82 Å, and one Si atom has moved 1.3 Å away from it. At a charge of +1, with one unpaired electron and 62% of the atoms' spin on one Si, it has 2 O at 1.83 Å. At a charge of 0, it has 2 O at 1.87 to 1.94 Å. At a charge of +4, it has 4 O at 1.57 to 1.70 Å, and 2 Si atoms have moved 0.8 Å away from it. At a charge of −2, it has 1 O at 1.81 Å and 1 Si at 2.20 Å, and one O atom has moved 1.9 Å away from it.", "The defect's own relaxation in HSE06 gained 0.04 eV at +4, 0.03 eV at +3, 0.02 eV at +2, 0.02 eV at +1, 0.04 eV at 0, 0.02 eV at −1, 0.02 eV at −2, 0.04 eV at −3 and 0.11 eV at −4.", "At a charge of +1 the defect can capture a hole from the valence-band top, which frees 3.14 eV. The atoms then rearrange, by 33.2 amu^½ Å in mass-weighted distance, and give 1.22 eV to phonons, so the emission peaks at 1.92 eV. Of that relaxation, 0.72 eV is the correction for the cell's size, mostly for the ions' polarisation beyond it. The motion and its forces are only those within the cell. An atom moves by 1.5 Å or more, so that distance is too long if a like site lies nearer. By the forces that set off that motion, the phonons' mean energy is 93 meV, and so the Huang–Rhys factor is 13. That makes the band 0.79 eV wide at half its height in the cold, and 0.82 eV at 300 K. The two states' parabolas cross 0.76 eV up, which is the classical barrier to capture without light. Any error in HSE06's gap passes into these energies. One pair of parabolas doesn't describe so long a move, so the phonons' energy, the Huang–Rhys factor and the barrier can't be trusted. In our one test, HSE06 put the emission of C in GaN 0.6 eV too low.", "HSE06 often makes so wide a gap too narrow, by a few tenths of an eV or, in the widest, by over 2 eV, so levels may lie further from one edge or both than is given, and one just inside the true gap may be missed."]}, "run_times": {"this_property": ["Our DFT code, r²SCAN single point (28 atoms, 48 k-points): 16 s on 4 vCPUs (Intel Xeon 6975P-C).", "Our DFT code, HSE06 single point with band energies (28 atoms, 18 k-points, bands at 2 k-points): 70 s on 16 vCPUs (AMD EPYC).", "Our DFT code, r²SCAN single point with band energies (28 atoms, 75 k-points, bands at 4 k-points): 17 s on 4 vCPUs (AMD EPYC).", "Our DFT code, r²SCAN DFPT Γ-point phonons, permittivity and Born charges with their ground state (28 atoms, 48 k-points, further k-points of its own for the field's response): 5 s on one H100 GPU.", "pydefect, finite-size charge corrections, 58 runs: 2 to 4 s each on 4 vCPUs, summing to 2.1 min.", "Its runs, timed or not, include those on the perfect crystal, and the semilocal search for the defect's structures."]}}